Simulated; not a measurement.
{"what": "The passage of one Ag atom through monolayer 1H-MoSe₂ with one Se vacancy in the upper face.", "series": ["Metals through monolayer 1H-MoSe₂ with one Se vacancy in the upper face (the metal changes)", "Ag through openings in monolayer 1H-MoSe₂ (the opening changes)", "Ag through sheets with one chalcogen vacancy in the upper face (the sheet changes)"], "method": "Plane-wave PAW DFT in our DFT code, with a smooth cutoff about 450 eV, Gaussian smearing of 0.01 eV, a dipole correction and a search for lower electronic states at each minimum and top. Structures, and every value that names no other method, are from r²SCAN+rVV10 on Γ alone, at its own lattice constant. The values of HSE06+rVV10, rev-vdW-DF2, RPBE are single points at those structures, and not their own minima or saddles. HSE06's rVV10 has our DFT code's own fitted damping. RPBE has no dispersion. Each value under energies includes the change that r²SCAN+rVV10 gave on a Γ-centred 3×3 k-mesh. The periodic cell is neutral, with one guest, and the sheet free-standing, with no substrate, metal film or field. Energies are static, with no zero-point or thermal terms, and with collinear spin and no spin–orbit coupling.", "search": "The learned potential PET-MAD-S 1.6 proposed the structures: it dropped the atom on up to ten spots of each face (or of one, where they're alike) and put it at 16 random places in the sheet, all within 2.5 Å of the defect's middle, and relaxed 14 ways through, of which 2 had their minima relaxed in DFT. The minima and tops given here were then relaxed in r²SCAN+rVV10, with every atom free and the cell fixed, the tops by a climbing elastic band. The atom was also dropped into the widest channel in r²SCAN+rVV10 itself. The path is the lowest over all those hops, which may be joined through copies by symmetry. Hops that looked far lower than the highest weren't climbed. No path was tried on which the atom stays behind in place of one of the sheet's, so a lower route may exist.", "lab_check": "The barriers are unchecked, as we found no measured one for a metal's passage through a known opening. Against related measurements, mostly on supported sheets or bulk crystals, r²SCAN+rVV10 missed two of our marks. Taking a top under the free atom's energy plus 0.3 eV as passable, it gave 4 of 5 reported outcomes (3 of them inferred with DFT's help), but not the only one that was blocked, Au at bilayer silica. For K on graphene it gave a binding 46% (0.46 eV) stronger, and a height just over 7% lower, than those on graphite, against marks of 25% and 7%. It met our marks on 6 bond lengths in graphene's holes (1.2% off on average; 4 are EXAFS fits of N-doped carbon powders) and on adatoms' sites and magnetism (5 of 6 right, but not Co's site).", "known_errors": "The search can miss a lower path or minimum. A second one, with other random starts and twice the effort, moved 5 of 58 random cases' barriers by over 0.1 eV: one down by 0.4 eV (53%), and four up by 8 to 14%. Another learned potential led DFT to a barrier over 0.1 eV lower in 2 of 27 (by 4 to 5%), and to such a deeper minimum in 1 of 28 (by 7% of its binding). Cells about twice as large moved 10 barriers by 0.05 eV on average (1.5% of their mean, but 45% of the smallest), and their binding energies by up to 7%, though the cases that depend most on the k-mesh weren't among them. In 4 cases VASP, on the same structures, differed by up to 0.02 eV in the barrier (at most 8%) and up to 0.13 eV in the binding energy (29% of that one).", "definitions": "A minimum counts if the guest has pulled none of the sheet's atoms from its place and lies within 3.3 Å of the defect's axis, or else only where no other was found. A landing is the lowest such one that an atom dropped from that side relaxed into, which can lie within the sheet, or at which the proposed paths stopped at over 2.2 Å from the middle on that side, if the way from there has the same top. A barrier is the path's top over that landing, so it leaves out the energy to get away again afterwards. The binding energy is the free atom's and the empty sheet's, less that of the deepest minimum that counts, which needn't lie on the path. A height is over the sheet's middle plane, as that lies about the atom. The solid metal is fcc Ag.", "empty_sheet": {"cell": "Mo27Se53", "unstrained_lattice_constant_A": 3.304, "faces_are_alike": false, "widest_straight_channel_radius_to_the_nuclei_A": 1.83, "cell_moment_muB": {"r²SCAN+rVV10": 0.0, "HSE06+rVV10": 0.0, "rev-vdW-DF2": 0.0, "RPBE": 0.0}, "highest_filled_and_lowest_empty_level_from_the_upper_vacuum_eV": {"r²SCAN+rVV10": [-5.6, -4.42], "HSE06+rVV10": [-5.84, -4.23]}, "about": "This is the lowest form that was found from starts near the plain cut. One whose atoms have hopped to other sites could be lower.", "largest_move_as_the_opening_relaxed_A": 0.16}, "free_atom_moment_muB": {"r²SCAN+rVV10": 1.0, "HSE06+rVV10": 1.0, "rev-vdW-DF2": 1.0, "RPBE": 1.0}, "energies": {"barrier_from_above_eV": {"r²SCAN+rVV10": 4.81, "HSE06+rVV10": 4.69, "rev-vdW-DF2": 4.78, "RPBE": 4.79}, "barrier_from_below_eV": {"r²SCAN+rVV10": 3.11, "HSE06+rVV10": 3.04, "rev-vdW-DF2": 3.06, "RPBE": 3.33}, "binding_energy_eV": {"r²SCAN+rVV10": 2.76, "HSE06+rVV10": 2.82, "rev-vdW-DF2": 2.36, "RPBE": 1.55}, "top_over_the_free_atom_eV": {"r²SCAN+rVV10": 2.06, "HSE06+rVV10": 1.87, "rev-vdW-DF2": 2.42, "RPBE": 3.24}, "deepest_minimum_over_the_solid_metal_eV": {"r²SCAN+rVV10": 0.41}, "top_over_the_solid_metal_eV": {"r²SCAN+rVV10": 5.22}, "deepest_minimum_over_an_adatom_on_the_perfect_sheet_eV": {"r²SCAN+rVV10": -1.91, "HSE06+rVV10": -2.08, "rev-vdW-DF2": -1.66, "RPBE": -1.39}, "top_over_an_adatom_on_the_perfect_sheet_eV": {"r²SCAN+rVV10": 2.9, "HSE06+rVV10": 2.61, "rev-vdW-DF2": 3.12, "RPBE": 3.41}}, "agreement": {"barrier_from_above": "The 4 functionals span 0.12 eV (2% of r²SCAN+rVV10's value), and agree on the sign.", "binding_energy": "The 4 functionals span 1.27 eV (46% of r²SCAN+rVV10's value), and agree on the sign.", "top_over_the_free_atom": "The 4 functionals span 1.37 eV (67% of r²SCAN+rVV10's value), and agree on the sign."}, "rates": {"about": "log₁₀ of the passages a second of an atom at the upper landing, by Arrhenius's law with an assumed, and not calculated, attempt frequency of 10¹³ per second. It leaves out getting away on the far side, and the atom's leaving by easier ways.", "at_100_C": {"r²SCAN+rVV10": -52.0, "HSE06+rVV10": -50.3, "rev-vdW-DF2": -51.6, "RPBE": -51.7, "spread_in_decades": 1.6}, "at_400_C": {"r²SCAN+rVV10": -23.0, "HSE06+rVV10": -22.1, "rev-vdW-DF2": -22.8, "RPBE": -22.9, "spread_in_decades": 0.9}}, "landing_from_above": {"height_A": 2.05, "nearest_neighbours_A": {"Mo": [2.78, 2.81, 2.83]}, "guest_hirshfeld_moment_muB": 0.06, "guest_bader_charge_e": 0.05, "largest_move_of_a_sheet_atom_A": 0.13, "cell_moment_muB": {"r²SCAN+rVV10": 1.0, "HSE06+rVV10": 1.0, "rev-vdW-DF2": 1.0, "RPBE": 1.0}, "highest_filled_and_lowest_empty_level_from_the_upper_vacuum_eV": {"r²SCAN+rVV10": [-4.76, -4.37], "HSE06+rVV10": [-5.15, -4.22]}}, "landing_from_below": {"height_A": -3.57, "nearest_neighbours_A": {"Se": [2.71, 2.71, 2.71]}, "guest_hirshfeld_moment_muB": 0.0, "guest_bader_charge_e": 0.46, "largest_move_of_a_sheet_atom_A": 0.1, "cell_moment_muB": {"r²SCAN+rVV10": 1.0, "HSE06+rVV10": 1.0, "rev-vdW-DF2": 1.0, "RPBE": 1.0}, "highest_filled_and_lowest_empty_level_from_the_upper_vacuum_eV": {"r²SCAN+rVV10": [-4.94, -4.47], "HSE06+rVV10": [-5.41, -4.32]}}, "top_of_the_path": {"height_A": -2.08, "nearest_neighbours_A": {"Se": [2.38, 2.52, 2.52], "Mo": [2.77]}, "guest_hirshfeld_moment_muB": 0.01, "guest_bader_charge_e": 0.2, "sheet_bonds_opened": ["Mo–Se from 2.49 to 4.69 Å"], "sheet_bonds_made": ["Mo–Se from 4.28 to 2.75 Å", "Mo–Se from 4.21 to 2.65 Å"], "largest_move_of_a_sheet_atom_A": 1.55, "cell_moment_muB": {"r²SCAN+rVV10": 1.0, "HSE06+rVV10": 1.0, "rev-vdW-DF2": 1.0, "RPBE": 1.0}, "highest_filled_and_lowest_empty_level_from_the_upper_vacuum_eV": {"r²SCAN+rVV10": [-5.06, -4.51], "HSE06+rVV10": [-5.27, -4.44]}, "energy_of_bending_the_sheet_alone_eV": 4.65}, "path": {"about": "From above to below, in r²SCAN+rVV10, without the finer mesh. Energies count from the landing from above, and the images' include the smearing's entropy.", "steps": [{"minimum_eV": 0.0, "height_A": 2.05, "nearest_neighbours_A": {"Mo": [2.78, 2.81, 2.83]}}, {"hop": "climbed", "top_eV": 4.77, "images_height_A": [2.05, 1.44, 0.74, -0.67, -2.08, -3.13, -3.16, -3.52, -3.57], "images_eV": [0.0, 2.51, 3.44, 4.24, 4.77, 4.41, 3.55, 1.75, 1.71], "images_cell_moment_muB": [1.0, 1.0, 1.0, 1.0, 1.0, 1.0, 3.0, 1.0, 1.0]}, {"minimum_eV": 1.71, "height_A": -3.57, "nearest_neighbours_A": {"Se": [2.71, 2.71, 2.71]}}], "crosses_this_far_from_the_axis_A": 1.1, "higher_paths_tops_eV": [5.2]}, "structures": {"about": "Cartesian positions in Å, from r²SCAN+rVV10, of the guest and of 24 of the sheet's atoms about its way.", "cell": [[14.866, 8.583, 0.0], [-14.866, 8.583, 0.0], [0.0, 0.0, 17.0]], "empty": ["Mo 3.26 -1.88 -0.04", "Mo 1.57 0.90 -0.10", "Se 3.19 0.00 1.62", "Se 3.29 0.02 -1.70", "Mo 4.93 0.95 0.00", "Mo -1.57 0.90 -0.10", "Se 0.00 0.00 -1.81", "Mo -3.29 3.79 0.00", "Se -1.60 2.76 1.62", "Se -1.66 2.84 -1.70", "Mo 0.00 3.77 -0.04", "Se 1.60 2.76 1.62", "Se 1.66 2.84 -1.70", "Mo 3.29 3.79 0.00", "Se 4.94 2.85 1.67", "Se 4.96 2.86 -1.64", "Mo -3.26 -1.88 -0.04", "Se -1.59 -2.76 1.62", "Se -1.63 -2.86 -1.70", "Mo 0.00 -1.81 -0.10", "Se 1.59 -2.76 1.62", "Se 1.63 -2.86 -1.70", "Se -3.19 0.00 1.62", "Se -3.29 0.02 -1.70"], "landing_from_above": ["Ag 0.00 0.04 1.99", "Mo 3.29 -1.89 -0.02", "Mo 1.69 0.93 -0.10", "Se 3.26 0.00 1.64", "Se 3.34 0.00 -1.72", "Mo 4.96 0.94 -0.01", "Mo -1.69 0.91 -0.09", "Se 0.00 0.02 -1.71", "Mo -3.30 3.80 0.00", "Se -1.63 2.78 1.62", "Se -1.66 2.86 -1.69", "Mo 0.00 3.79 -0.02", "Se 1.63 2.79 1.62", "Se 1.66 2.87 -1.70", "Mo 3.30 3.80 0.00", "Se 4.95 2.85 1.65", "Se 4.96 2.86 -1.65", "Mo -3.29 -1.89 -0.03", "Se -1.63 -2.79 1.64", "Se -1.63 -2.86 -1.68", "Mo -0.01 -1.86 -0.05", "Se 1.62 -2.78 1.64", "Se 1.63 -2.86 -1.68", "Se -3.27 -0.01 1.64", "Se -3.33 0.00 -1.72"], "landing_from_below": ["Ag 0.00 1.98 -3.64", "Mo 3.28 -1.89 -0.04", "Mo 1.66 0.89 -0.12", "Se 3.22 -0.01 1.63", "Se 3.34 0.00 -1.73", "Mo 4.94 0.95 0.00", "Mo -1.66 0.88 -0.12", "Se 0.00 0.02 -1.78", "Mo -3.32 3.81 -0.01", "Se -1.62 2.75 1.59", "Se -1.67 2.86 -1.69", "Mo 0.00 3.79 -0.03", "Se 1.62 2.75 1.59", "Se 1.67 2.87 -1.69", "Mo 3.32 3.81 -0.01", "Se 4.94 2.85 1.66", "Se 4.98 2.86 -1.65", "Mo -3.28 -1.89 -0.04", "Se -1.60 -2.76 1.62", "Se -1.64 -2.87 -1.70", "Mo 0.00 -1.83 -0.10", "Se 1.59 -2.76 1.62", "Se 1.64 -2.87 -1.69", "Se -3.22 -0.01 1.63", "Se -3.34 0.00 -1.72"], "top_of_the_path": ["Ag 1.40 0.81 -2.26", "Mo 3.34 -1.98 -0.07", "Mo 2.91 1.68 -0.11", "Se 3.36 -0.09 1.59", "Se 3.67 -0.19 -1.80", "Mo 5.24 0.69 0.02", "Mo -1.74 0.73 -0.33", "Se -0.65 -0.38 -2.37", "Mo -3.26 3.74 -0.01", "Se -1.55 2.57 1.47", "Se -1.65 2.83 -1.76", "Mo -0.04 3.88 -0.07", "Se 1.60 2.96 1.59", "Se 1.67 3.27 -1.80", "Mo 3.22 4.19 0.02", "Se 4.78 2.76 1.59", "Se 4.83 2.79 -1.57", "Mo -3.40 -1.96 -0.11", "Se -1.67 -2.74 1.54", "Se -1.83 -3.05 -1.80", "Mo -0.24 -1.87 -0.33", "Se 1.45 -2.63 1.47", "Se 1.63 -2.85 -1.76", "Se -3.21 -0.08 1.54", "Se -3.55 -0.06 -1.80"]}, "run_times": ["relaxation with r²SCAN+rVV10 in our DFT code (3 atoms): 7 s on 8 vCPUs (AMD EPYC).", "starting structures, relaxed by the learned potential PET-MAD-S 1.6 (80 atoms): 46 s on 4 vCPUs (AMD EPYC).", "r²SCAN+rVV10 relaxations in our DFT code, with searches for lower electronic states, 21 runs (80 to 81 atoms): 147 to 488 s each on 16 vCPUs (AMD EPYC).", "a search for resting places and paths, by the learned potential PET-MAD-S 1.6 (81 atoms): 971 s on 8 vCPUs (AMD EPYC).", "r²SCAN+rVV10 climbing elastic band in our DFT code, with a search for lower electronic states at its top, 2 runs (81 atoms): 2,821 to 5,716 s each on 16 vCPUs (AMD EPYC).", "single points in our DFT code, with searches for lower electronic states, by r²SCAN+rVV10, rev-vdW-DF2, RPBE, 5 runs (1 to 81 atoms): 30 to 1,129 s each on 16 vCPUs (AMD EPYC).", "HSE06+rVV10 single point in our DFT code, started from r²SCAN+rVV10's, with searches for lower electronic states, 3 runs (81 atoms): 51 to 110 s each on one H200.", "single points in our DFT code, with searches for lower electronic states, by r²SCAN+rVV10 (80 atoms): 774 s on 16 vCPUs (AMD EPYC).", "HSE06+rVV10 single point in our DFT code, started from r²SCAN+rVV10's, with searches for lower electronic states, 2 runs (1 to 80 atoms): 14 to 50 s each on one H100.", "r²SCAN+rVV10 relaxation of the solid metal in our DFT code (1 atoms): 7 s on 8 vCPUs (AMD EPYC)."]}